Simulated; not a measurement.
{"formula": "Ca5YS6", "space_group": "C2/m", "property": "orbital make-up of the electronic states", "method": {"name": "r²SCAN, with Löwdin's projections of the states", "program": "our DFT code", "known_error": "In our tests on 61 crystals, our DFT code and VASP agreed within 0.05 eV on a centre and 1 point on a share nine times in ten, but another choice of orbitals often changes a share by 10 to 60% of itself, and typically moves a centre by 0.1 eV, or by 0.3 for an early metal's d and 0.7 for a metal's p."}, "notes": ["Our DFT code projects the states on free atoms' orbitals, made orthogonal by Löwdin's method, and our own script averages over energy, so counts and shares are approximate.", "A shell's centre is the mean energy of the middle 80% of its filled states, over all its element's atoms, and its marks are the means around their 10% and 90% points. Its count includes its share of the bonds, so a formally empty shell has one too.", "Energies are from the Fermi level, and states are counted down to −17 eV. A shell may have gaps between its marks, so its centre is a mean and needn't be a level. Weight in a distant band can pull a mark far out, and the centre too.", "Densities of states are of both spins, and are converged to about 5%, except beside narrow peaks and in dips. Those at the Fermi level are averaged over about 0.1 eV, so beside a steep edge they take in its tail.", "The rest of the states lies in shells that aren't named, such as most elements' outer s, or in no orbital, as between the atoms. Most metals' empty p shells aren't projected on, so their neighbours' counts and shares take in part of that weight.", "The empty d shell of Ca is projected on for the shares, and not for the counts.", "The d shells of Ca and Y are wide enough to take in part of the neighbours' states, so their weight in the filled states and at the Fermi level can be too high."], "values": {"filled_shells": {"Y 4d": {"electrons_per_atom": 2.0, "centre_eV": null, "lower_mark_eV": null, "upper_mark_eV": -0.3}, "S 3p": {"electrons_per_atom": 5.3, "centre_eV": -4.76, "lower_mark_eV": -5.8, "upper_mark_eV": -4.0}}, "states_at_the_fermi_level_per_eV_per_atom": 0.2, "mean_states_per_eV_per_atom_in_ranges_from_the_fermi_level": {"−1.5 to 0 eV": 0.056, "−0.3 to 0 eV": 0.16, "0 to 0.3 eV": 0.24, "0 to 1.5 eV": 0.36}, "shares_at_the_fermi_level_percent": {"Ca 3d": 57, "Y 4d": 31, "S 3p": 6, "the rest": 7}, "states_at_the_fermi_level_per_eV_per_atom_of_its_element": {"Ca 3d": 0.27, "Y 4d": 0.73, "S 3p": 0.024}}, "structure": {"cell": {"a": 6.924, "b": 11.99, "c": 6.921, "beta": 109.47}, "sites": [["Ca", "2a", 0, 0, 0], ["Ca", "4g", 0, 0.3319, 0], ["Ca", "4h", 0, 0.1665, 0.5], ["Y", "2d", 0, 0.5, 0.5], ["S", "4i", 0.2548, 0, 0.747], ["S", "8j", 0.2461, 0.3361, 0.7467]], "relaxed_in": "r²SCAN", "starting_structure": "a calculated one from the Alexandria database"}, "ground_state": {"method": "r²SCAN", "program": "our DFT code", "energy_above_hull_meV_per_atom": 13, "magnetic_order": "none"}, "notes_on_the_results": {"notes": ["Part of Y 4d lies far down, among the s bands, which pull its lower mark down to −13.1 eV, and can pull its centre too, which comes out at −5.19 eV, so neither is given as a value.", "Within 1.5 eV of the Fermi level the density of states, per eV and atom and averaged over about 0.1 eV, is highest (0.55) at the upper end of that range. Unaveraged, it is under 0.002, as in a gap or a very light band, from about −3.29 to −0.74 eV.", "The remaining notes are on the crystal's structure and ground state.", "The ground state's Fermi level lies about 0.7 eV above a gap of about 2.5 eV, with 1 electron between them for every 12 atoms."]}, "run_times": {"this_property": ["Our DFT code, r²SCAN single point with density of states, 2 runs (12 atoms, 6×6×6 k-mesh, 1,440-point k-mesh for the density of states): 39 to 40 s each on 16 vCPUs (AMD EPYC).", "Of these, the runs added for the analysis of the shells (methods run: r²SCAN) used 11 vCPU-minutes.", "Of these, the runs added for the analysis of the Fermi level (methods run: r²SCAN) used 10 vCPU-minutes.", "A calculation may also rest on runs that weren't added for it."]}}